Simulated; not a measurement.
{"formula": "Ba2BePaS5", "space_group": "P2_1", "property": "magnetic ground state among collinear orders", "method": {"name": "r²SCAN+rVV10", "program": "dft", "known_error": "On compounds of Ce, Yb and the actinides in our tests, it told rightly whether a magnet has a net moment or is an antiferromagnet in 29 of 41, and gave moments to 30 of 43 that have no magnetic order. Its competing phases and elements may have used any of our builds. Put on one zero, their energies agreed within 0.13 meV per atom in nine of ten, but about one magnetic run in fifty ended in another state."}, "notes": ["The moments are spins alone, and a site's is that within a sphere whose radius is about 0.4 of its atom's shortest bond.", "A label such as Pa1 counts that element's sites, in the structure's order.", "The values with spin–orbit coupling rest on a further run, with no atom moved and the spins started along c. All the others leave it out.", "Few compounds of Pa have been made, so a missing competing phase is likelier than usual.", "A partly filled 5f shell has several states in r²SCAN, and a calculation can end in one that is up to 0.1 eV per atom above the lowest, with another gap and another ranking of the magnetic orders. An order of the 5f electrons can distort a crystal far more here than it really does: in our tests it strained a cubic one by 3.5%.", "The moments on protactinium are the spins alone, without the orbital moment, which opposes the spin and is usually as large or larger. The real moments on protactinium, and their order, may be quite different, or they may vanish.", "r²SCAN puts the filled 5f levels of protactinium too high and the empty ones too low, so the real gap may be much wider than r²SCAN's.", "The ground state's band edges weren't searched for again with spin–orbit coupling, so its gap with that may be too wide. The ground state's two gaps alone don't show whether spin–orbit coupling has inverted the bands.", "With spin–orbit coupling a gap in r²SCAN+rVV10 is usually too narrow, unless the bands are inverted, so it needn't be nearer the real one than the gap without."], "caution": "Some of these results are doubtful; see the notes after them.", "values": {"magnetic_order": "antiferromagnetic", "kind_of_order_is_decided_in_this_method": true, "net_moment_μB_per_formula_unit": 0.0, "site_moments_μB": {"Pa1": [0.91, -0.91], "Pa2": [0.89, -0.89]}, "with_spin_orbit": {"sizes_of_spin_moments_μB": {"Pa": 0.82}}, "without_it_on_the_same_k_points": {"sizes_of_spin_moments_μB": {"Pa": 0.9}}, "list_of_orders_from_another_structure_or_filling": [{"order": "spins opposed in none of the Pa–Pa pairs at 4.02 Å, half at 7.16 Å and all at 8.94 Å (0.7 μB on Pa)", "energy_meV_per_magnetic_atom": -1.1}, {"order": "spins opposed in none of the Pa–Pa pairs at 4.02 Å, none at 7.16 Å and all at 8.94 Å (0.7 μB on Pa)", "energy_meV_per_magnetic_atom": -0.9}, {"order": "spins opposed in none of the Pa–Pa pairs at 4.02 Å, all at 7.16 Å and none at 8.94 Å (0.7 μB on Pa)", "energy_meV_per_magnetic_atom": -0.9}, {"order": "spins opposed in none of the Pa–Pa pairs at 4.02 Å, half at 7.16 Å and none at 8.94 Å (0.7 μB on Pa)", "energy_meV_per_magnetic_atom": -0.8}, {"order": "parallel spins (0.7 μB on Pa)", "energy_meV_per_magnetic_atom": 0}, {"order": "spins opposed in all of the Pa–Pa pairs at 4.02 Å, half at 7.16 Å and half at 8.94 Å", "energy_meV_per_magnetic_atom": 22}, {"order": "the ground state's order (spins opposed in half of the Pa–Pa pairs at 4.02 Å, half at 7.16 Å and 3/4 at 8.94 Å)", "energy_meV_per_magnetic_atom": 23}]}, "structure": {"cell": {"a": 8.332, "b": 12.941, "c": 8.918, "beta": 103.29}, "sites": [["Ba", "2a", 0.0583, 0, 0.2376], ["Ba", "2a", 0.0595, 0.3458, 0.2232], ["Ba", "2a", 0.434, 0.8414, 0.7678], ["Ba", "2a", 0.4413, 0.4966, 0.7517], ["Be", "2a", 0.2227, 0.0734, 0.8881], ["Be", "2a", 0.3421, 0.5589, 0.1206], ["Pa", "2a", 0.0872, 0.685, 0.3705], ["Pa", "2a", 0.4037, 0.1871, 0.6184], ["S", "2a", 0.0264, 0.1652, 0.9326], ["S", "2a", 0.1522, 0.3268, 0.6014], ["S", "2a", 0.1623, 0.0399, 0.6348], ["S", "2a", 0.1677, 0.6712, 0.6777], ["S", "2a", 0.2511, 0.9341, 0.9989], ["S", "2a", 0.2607, 0.4349, 0.999], ["S", "2a", 0.3314, 0.1732, 0.3164], ["S", "2a", 0.3446, 0.541, 0.3561], ["S", "2a", 0.3452, 0.8236, 0.3905], ["S", "2a", 0.4767, 0.1548, 0.9303]], "relaxed_in": "r²SCAN+rVV10", "starting_structure": "a calculated one from the Alexandria database"}, "ground_state": {"method": "r²SCAN+rVV10", "program": "dft", "energy_above_hull_meV_per_atom": 45}, "notes_on_the_results": {"notes": ["By their coarse meshes of k-points, the list's energies can be several meV off.", "The runs in the list of orders had another structure, spin state or filling of the orbitals than the ground state, so their energies don't measure the coupling of its spins.", "The crystal's relaxation began in space group Cmc2_1 with 18 atoms in the primitive cell, and didn't keep that symmetry.", "Spins are parallel out to 4.11 Å, and opposed in all of the Pa1–Pa2 pairs at 4.22 Å. The spins form (111) layers 2.4 to 2.6 Å apart, two up and two down.", "This is the lowest state found from nine collinear starts. The list's distances and energies, per Pa, are from rougher runs with fewer k-points, on the structure to which parallel spins first relaxed. With the two compared states relaxed and with the full k-points, this state lies 8.4 meV per Pa below parallel spins. The order that is lowest in the list has no final run to set against this one, so the pattern of the opposed spins is in doubt. The list leaves out further states, from −0.1 up.", "This order ends lower than in the list, after a relaxation that strains the crystal by up to 3.6% and shifts atoms by up to 0.52 Å.", "Parallel spins gain 42 meV per Pa by a distortion that changes the crystal's symmetry, to which an opposed order led, and the comparison allows for that. Much of that gain may come from another filling of the f orbitals, and not from the atoms' moves."]}}